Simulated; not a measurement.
{"formula": "YCuSb2", "space_group": "P4/nmm", "property": "core-level shift in X-ray photoemission", "of": {"line": "Sb 3d", "reference": "antimony, in space group 166"}, "method": {"name": "r²SCAN without spin–orbit coupling, with a core electron lifted to the Fermi level on one atom in a supercell of 64 atoms, and the valence electrons relaxed (ΔSCF). Our own script subtracts the reference crystal's result", "program": "VASP 6.6.1", "known_error": "In our tests on 43 lines of metals it missed the measured shifts by 0.3 eV on average, and Pd's and Pt's in intermetallics were about 0.6 too high."}, "notes": ["The sites of Sb are numbered as the structure lists them, and a value without a site is the mean over its atoms.", "A positive shift is a higher binding energy than the reference's. The initial-state part is from the level's depth in the ground state, and the screening part is positive where the hole is screened less well than in the reference. Satellites, vibrations and surfaces are left out.", "The level's depth is from the crystal's own cell, and the screening part from two runs of the supercell with the same settings, with the hole and without. There the hole's atom is a species of its own, and the others may have softer PAW files.", "The reference was calculated at its measured structure."], "structure": {"origin_choice": 2, "cell": {"a": 4.256, "c": 10.103}, "sites": [["Y", "2c", 0.25, 0.25, 0.2523], ["Cu", "2a", 0.75, 0.25, 0], ["Sb", "2b", 0.75, 0.25, 0.5], ["Sb", "2c", 0.25, 0.25, 0.8426]], "relaxed_in": "r²SCAN", "starting_structure": "a calculated one from the Materials Project"}, "values": {"binding_energy_from_the_fermi_level_eV": 527.65, "binding_energy_shift_eV": -0.55, "initial_state_part_eV": -0.65, "screening_part_eV": 0.1, "binding_energy_from_the_fermi_level_by_site_eV": {"Sb1": 527.73, "Sb2": 527.57}, "binding_energy_shift_by_site_eV": {"Sb1": -0.47, "Sb2": -0.63}, "initial_state_part_by_site_eV": {"Sb1": -0.47, "Sb2": -0.82}, "screening_part_by_site_eV": {"Sb1": 0.0, "Sb2": 0.19}, "counted_from": "the Fermi level", "reference_counted_from": "the Fermi level"}, "ground_state": {"method": "r²SCAN", "program": "our DFT code", "energy_above_hull_meV_per_atom": 0, "magnetic_order": "none"}, "run_times": {"this_property": ["VASP, r²SCAN ground state with its core levels, 2 runs: 48 s (2 atoms, 3,584 k-points) and 2.3 min (8 atoms, 486 k-points) on 16 vCPUs (AMD EPYC).", "VASP, r²SCAN ΔSCF core-level binding energy from a ground state and a core-hole run, 3 runs: from 2.2 min (32 atoms, 3×3×3 k-mesh) to 14 min (64 atoms, 16 k-points) on 16 vCPUs, summing to 28 min.", "Together these used 8.3 vCPU-hours.", "Its runs, timed or not, include those on its reference."]}}